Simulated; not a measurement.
{"formula": "VPdPt", "space_group": "Cmcm", "property": "magnetocrystalline anisotropy and orbital moments", "method": {"name": "r²SCAN with spin–orbit coupling, in the projected form, by second variation, summed by tetrahedra", "program": "dft", "known_error": "On 20 ferromagnetic metals in our tests, given their measured structures and orders, it had the measured easy direction for 16 and the anisotropy constant within a factor of two for 10, but another order can reverse its sign. r²SCAN has no unique form for spins that can tilt. On 60 random magnets with small cells, in the DFT code but with smearing, older PAW data and coarser k-meshes, the spin–orbit part in its multicollinear form, which we trust less, differed from the projected form's by a median of 21%, and had the other sign for 6. In the projected form, second variation came within 10% of self-consistent runs for 56 of the 58 of those that had both."}, "notes": ["With so heavy an element, second variation can be a third off a self-consistent result.", "The anisotropy is for 0 K, and includes the dipolar energy. We haven't tested the orbital moments against measurements.", "The remaining notes are on the crystal's structure and ground state.", "r²SCAN can give a metal moments that are too large, or that the real one lacks, and can choose the wrong order."], "caution": "The crystal's structure or ground state is in some doubt; see the notes after the results.", "values": {"anisotropy_constant_MJ_per_m3": 0.43, "anisotropy_energy_meV_per_magnetic_atom": 0.12, "easy_axis": "[0.24 −0.02 1]", "hard_axis": "[1 −0.02 −0.09]", "direction_is_clear_of_the_k_point_error": true, "orbital_moments_μB": {"spins along [0.24 −0.02 1]": {"V": 0.028}, "spins along [0.59 1 0.15]": {"V": 0.023}}}, "structure": {"cell": {"a": 2.73, "b": 14.414, "c": 4.428}, "sites": [["V", "4c", 0, 0.0554, 0.25], ["Pd", "4c", 0, 0.7184, 0.25], ["Pt", "4c", 0, 0.3957, 0.25]], "relaxed_in": "r²SCAN", "starting_structure": "a calculated one from the Alexandria database"}, "ground_state": {"method": "r²SCAN", "program": "dft", "energy_above_hull_meV_per_atom": 17, "magnetic_order": "antiferromagnetic"}, "notes_on_the_results": {"notes": ["In the calculated order, spins are opposed in 3/4 of the V–V pairs at 2.73 Å and in half at 3.86 Å. The real crystal's pattern can be another.", "Spin–orbit coupling is added to the collinear state by second variation. In r²SCAN the spin moments within atomic spheres are V ±1.37 μB.", "The easiest direction is [0.24 −0.02 1]. Spins along [0.59 1 0.15] cost 0.117 meV per magnetic atom more, and along [1 −0.02 −0.09], the hardest, 0.482. The barrier between the first two is K = 0.43 MJ/m³, to within about 0.05 from the k-points and how they are summed. The order has less symmetry than the crystal, and this is for the domain whose spins are reversed by the shortest step along [1 −1 0] and kept by that along [110].", "In meV per magnetic atom, the energy along [0.59 1 0.15] less that along [0.24 −0.02 1] is made of +0.120 from spin–orbit coupling in second variation with smearing, +0.000 from removing the smearing and −0.002 from the dipolar fields between the atoms (without a sample's shape). Half the change in each element's spin–orbit energy is V −0.040, Pd +0.001, Pt +0.148. That splits what two elements cause together equally between them, and would add up to the first part if second order were exact.", "Orbital moments are means over a site's atoms, projected on orthogonalised (Löwdin) atomic orbitals, in second variation, and positive where parallel to the atom's spin.", "The dipolar part is summed over the spin density of the run without spin–orbit coupling. It leaves out each atom's field on itself, taking an atom to be all the points that lie nearest to it.", "In its projected form, r²SCAN sees the spin density only along the direction that is being tested, so a tilt of the spins away from that direction has no exchange field.", "The finest k-mesh has 1,960 points. The directions' energies are summed on it by tetrahedra, which have no smearing but converge more slowly with the k-mesh. The density, the spin and orbital moments and the elements' shares have a Gaussian smearing of 0.1 eV. The PAW data and the cutoff, of 627 eV, are the defaults of the DFT code.", "The remaining notes are on the crystal's structure and ground state.", "The crystal lies 17 meV per atom above another structure of this formula, one from our own calculations in space group Cmcm too but with its atoms arranged differently.", "A non-collinear magnetic order, of which none was calculated, is likely to be lower."]}, "run_times": {"this_property": ["r²SCAN single point (12 atoms, 245 k-points, spin-polarised): 36 s on 16 vCPUs (Intel Xeon).", "NumPy and SciPy, dipolar sum over the spin density: 4 s on 16 vCPUs (Intel Xeon).", "r²SCAN single point with force-theorem magnetic anisotropy, continued from the converged state (12 atoms, 245 k-points, 1,960-point k-mesh for the non-self-consistent bands, spin-polarised): 7.2 min on 16 vCPUs (Intel Xeon).", "Together these used 2.1 vCPU-hours."]}}